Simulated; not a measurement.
{"formula": "ZrMn2Ga4", "space_group": "I4/mmm", "property": "magnetic moments under pressure", "method": {"name": "r²SCAN, from cells of slightly less and more volume with the shape and atoms relaxed, at 0 K", "program": "dft", "known_error": "In our tests of r²SCAN on three strongly magnetic metals, the net moment's fall with pressure was within 12% of the measured one in two of them, but three times too small in YFe₂, and in 29 crystals whose d ln m/d ln V was 1 or more, another meta-GGA found no magnetic order in half, and typically differed by a factor of two in the rest."}, "notes": ["The remaining notes are on the crystal's structure and ground state.", "r²SCAN can give a metal moments that are too large, or that the real one lacks, and can choose the wrong order."], "caution": "The crystal's structure or ground state is in some doubt; see the notes after the results.", "structure": {"cell": {"a": 6.458, "c": 5.209}, "sites": [["Zr", "2a", 0, 0, 0], ["Mn", "4d", 0, 0.5, 0.25], ["Ga", "8h", 0.3045, 0.3045, 0]], "relaxed_in": "r²SCAN", "starting_structure": "a guess, made by putting other elements into another crystal's structure, and relaxing or resizing it with learned potentials"}, "values": {"log_moment_slope_with_log_volume": 1.05, "hydrostatic_bulk_modulus_GPa": 96.3}, "ground_state": {"method": "r²SCAN", "program": "dft", "energy_above_hull_meV_per_atom": 55, "magnetic_order": "antiferromagnetic"}, "notes_on_the_results": {"notes": ["With 2% less and more volume (steps of 0.02 in ln V), and the shape and atoms relaxed, in the same magnetic order, the pressure changes by +2.00 and −1.85 GPa, which is a bulk modulus of 96.3 GPa. Each 1% of volume changes a by 0.29% and c by 0.42%.", "The integral of the spin density's size, which is 1.11 μB per atom, changes by −2.21% when squeezed and by +1.98% when stretched, so d ln m/d ln V is 1.05.", "The remaining notes are on the crystal's structure and ground state.", "In its magnetic order, a distortion strains the crystal by up to 0.5%, which is averaged out in the structure that is given."]}, "run_times": {"this_property": ["r²SCAN relaxation in a fixed cell, 6 runs (14 atoms, 500 k-points, spin-polarised): from 24 s (1 step) to 89 s (3 steps) on 16 vCPUs, summing to 5.7 min."]}}